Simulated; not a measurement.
{"formula": "MnCoRuSb", "space_group": "F-43m", "property": "Bader charges", "method": {"name": "r²SCAN, with Bader's analysis of the density", "program": "our DFT code", "known_error": "In our tests on over 100 crystals, our DFT code's and VASP's mean charges of an element differed by 0.01 e in the median, and by about 0.3 e at most, in perchlorates, where our DFT code's match a calculation with all the electrons."}, "notes": ["A Bader charge is not an oxidation state: in a salt it's usually smaller, and in an alloy it also counts how the atoms share the space.", "Our own script averages the atoms' charges, and gives any maximum of the density on a bond between two like atoms of a non-metal or metalloid to those atoms.", "Electrons between the atoms, as in an electride, count as an atom's unless the density has a maximum there.", "The values leave out spin–orbit coupling.", "The remaining notes are on the crystal's structure and ground state.", "r²SCAN puts the magnetic metals Cr, Fe and Co too low in energy beside many of their compounds, so one that has been made can seem unstable, most of all where that element is among its competing phases.", "r²SCAN can give a metal moments that are too large, or that the real one lacks, and can choose the wrong order."], "values": {"mean_charges_e": {"Mn": 0.7, "Co": -0.08, "Ru": -0.8, "Sb": 0.18}, "mean_basin_volumes_Å3": {"Mn": 10.7, "Co": 12.2, "Ru": 17.1, "Sb": 17.2}}, "structure": {"cell": {"a": 6.114}, "sites": [["Mn", "4a", 0, 0, 0], ["Co", "4c", 0.25, 0.25, 0.25], ["Ru", "4d", 0.75, 0.75, 0.75], ["Sb", "4b", 0.5, 0.5, 0.5]], "relaxed_in": "r²SCAN", "starting_structure": "a calculated one from the Open Quantum Materials Database"}, "ground_state": {"method": "r²SCAN", "program": "our DFT code", "energy_above_hull_meV_per_atom": 43, "magnetic_order": "ferromagnetic"}, "run_times": {"this_property": ["Our DFT code, r²SCAN single point with Bader charges (4 atoms, 15×15×15 k-mesh, spin-polarised): 55 s on 4 vCPUs (AMD EPYC)."]}}